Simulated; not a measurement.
{"material": "amorphous SiO₂/largely crystalline HfO₂ with an oxide layer of 50% Li and 50% Sr", "family": "dipole layers between amorphous silica and largely crystalline hafnia", "design": {"dopant": "Sr", "codopant": "Li", "share": 50}, "added_cations_1e14_per_cm2": {"Li": 3.63, "Sr": 3.63}, "method": "Learned potentials made this structure. NEP89 quenched the two films, and PET-MAD relaxed them, and then, with every mass set to 25 u, melted the middle of the stack at 5000 K, held it at 3200 K for 4.5 ps, cooled it to 1400 K in 9 ps and then to 100 K, and relaxed it. r²SCAN at 500 eV (PAW, Γ point, dipole correction) then relaxed it for up to 12 steps, towards 0.12 eV/Å. Atoms tagged 0 stayed where the potentials put them, and those tagged 2 moved as one body. The undoped stacks' and crystalline oxides' values were calculated beforehand in the DFT code, with the same PAW files. A threshold shift is the vacuum step of a blank, which is the same stack with a layer of HfO₂, less this stack's.", "check_against_measurements": "This method missed its check: for six elements, differences between mean shifts were 0.32 V off, where 0.25 was allowed and predicting no change gives 0.44. That supports a large change's direction, and not its size. The other quantities are unchecked. No measured shift was compared for Li. Measured with Sr alone, in other stacks: the most negative of five caps of unknown dose (Kirsch et al., Applied Physics Letters, 2008), whose shifts were 0.25 to 0.6 V in size (Sivasubramani et al., VLSI Symposium 2007).", "limits": "There is no silicon channel, gate metal or fixed charge, and the layer was put at the interface by hand. The potentials have no explicit long-range electrostatics. PET-MAD's energies favour large dipoles more than r²SCAN's do, so it probably exaggerates differences between layers. The slab's free faces can set its gap. The melt's height is fixed by an assumed volume for each oxide, which the added thickness mostly repeats.", "note": "This is one small glass. Its step scatters from glass to glass by 0.6 to 1.2 V, depending on the layer, so only the mean of many is a prediction. A state's shares are as the DFT code divides it among the atoms, and another division would give other shares.", "zero_of_the_shifts": "The blank only adds HfO₂ to HfO₂, which should shift nothing, yet its vacuum step lies 0.26 ± 0.05 V from that of the stack with no layer, for an unknown cause. So the zero of these shifts is unsure by about that much, and those from the blank were mostly more negative than the measured ones.", "threshold_shift_of_all_cells_V": {"mean": -0.884, "standard_error": 0.082, "cells": 128, "mean_from_the_stack_with_no_layer": -0.619}, "r2SCAN": {"vacuum_step_hafnia_less_silica_eV": -1.281, "slab_gap_eV": 4.418, "highest_filled_state_shares": {"O": 0.92, "Si": 0.01, "Hf": 0.02, "Sr": 0.02, "Li": 0.02}, "lowest_empty_state_shares": {"O": 0.4, "Si": 0.0, "Hf": 0.6, "Sr": 0.0, "Li": 0.0}, "threshold_shift_V": -0.614, "largest_force_left_eV_per_angstrom": 0.353, "dopants": {"Li": {"effective_coordination_number": 3.42, "oxygen_bond_angstrom": 1.969, "share_of_its_oxygens_on_Si": 0.64, "share_of_its_oxygens_on_Hf": 0.5}, "Sr": {"effective_coordination_number": 4.35, "oxygen_bond_angstrom": 2.434, "share_of_its_oxygens_on_Si": 0.71, "share_of_its_oxygens_on_Hf": 0.36}}, "Si_O_Si_bridges": 42, "oxygens_on_one_Si": 12, "O_O_bonds": 0}, "structure_from_the_learned_potentials": {"cell_angstrom": [10.5, 10.5, 28.0], "elements": "O O O O Si Si O Si Si Si Si O O Si O O O O Si O O O Si O O O Si Si O Si Si Si Si O O O O Si O O O Si O Si O O O O Si O O O O O O Si Si O Si O O O O O Si O O O O Si O O Hf O O O O O O O O O O O O O O Hf O Hf O Hf O O Hf O O O O O Hf Hf O Hf O O O O O Hf O Hf Hf Hf O Hf O Hf O Hf O O O O O O Hf Hf Hf O Hf O O O Hf Hf Hf O O O O Hf Hf O Sr O Sr O Sr Sr O Li Li O Li O O Li", "tags": "11100110101111110100100100100100010101110111101110000011010011101010010111211112112221122211221212112121222222211222121212121112221211212112111211111111111111", "positions_angstrom": [[1.111, 4.822, 11.041], [7.219, 8.352, 13.006], [1.881, 4.632, 13.527], [1.158, 9.436, 7.129], [10.282, 9.322, 7.935], [4.878, 5.362, 10.707], [2.94, 0.315, 12.892], [3.871, 9.848, 6.443], [2.268, 4.25, 12.032], [7.702, 5.45, 6.395], [3.847, 0.166, 9.341], [5.106, 6.976, 10.906], [0.448, 6.778, 9.447], [8.077, 8.768, 11.672], [3.517, 6.57, 15.015], [9.402, 7.888, 11.408], [6.388, 6.367, 6.196], [0.521, 0.991, 11.887], [8.786, 3.986, 8.788], [4.925, 8.612, 6.273], [10.321, 4.339, 8.91], [4.45, 1.598, 8.765], [5.206, 7.167, 6.956], [0.042, 9.574, 13.714], [5.641, 7.363, 8.521], [8.546, 9.056, 5.355], [4.58, 7.483, 15.762], [4.771, 2.083, 7.252], [7.656, 3.997, 5.66], [0.966, 5.269, 9.479], [1.164, 9.407, 5.517], [3.706, 4.853, 7.852], [9.131, 0.048, 5.758], [4.71, 4.89, 9.153], [3.899, 6.18, 6.916], [8.088, 3.501, 10.146], [9.299, 10.493, 7.388], [7.608, 4.185, 11.559], [5.96, 6.88, 16.335], [3.609, 5.063, 11.649], [9.624, 7.906, 7.475], [9.935, 0.246, 12.849], [5.025, 8.683, 14.691], [8.588, 2.873, 14.114], [4.838, 9.587, 10.089], [0.422, 7.996, 5.109], [2.604, 0.539, 10.277], [6.014, 4.46, 11.395], [5.65, 8.168, 9.937], [3.931, 3.467, 7.02], [6.352, 2.299, 7.119], [4.395, 0.877, 6.208], [0.125, 0.099, 5.052], [2.744, 9.601, 5.259], [8.412, 5.454, 11.941], [2.157, 1.091, 11.756], [9.46, 7.758, 5.839], [1.441, 7.887, 11.541], [7.792, 2.586, 6.466], [8.871, 6.288, 5.619], [6.241, 0.276, 13.713], [8.592, 10.322, 11.922], [7.141, 8.629, 10.37], [8.246, 1.367, 5.476], [6.513, 9.27, 14.17], [8.867, 2.793, 7.677], [2.539, 2.682, 11.787], [2.251, 5.004, 8.55], [7.91, 5.144, 8.0], [0.286, 8.014, 10.492], [3.472, 9.816, 8.031], [0.038, 9.318, 9.528], [2.052, 2.486, 17.462], [0.507, 9.488, 18.983], [1.521, 9.497, 22.945], [3.361, 4.392, 17.296], [0.826, 4.283, 17.218], [5.86, 9.33, 18.733], [5.798, 6.053, 18.974], [6.763, 5.999, 22.948], [3.306, 9.421, 19.277], [2.452, 2.546, 15.513], [1.835, 7.747, 21.129], [9.578, 9.502, 22.896], [9.575, 6.006, 22.903], [8.64, 0.765, 17.256], [8.553, 4.309, 17.313], [5.616, 0.749, 22.517], [4.366, 4.256, 20.936], [8.208, 6.003, 21.426], [2.246, 9.609, 15.569], [4.656, 7.748, 18.949], [4.365, 0.75, 20.93], [7.091, 4.251, 21.133], [7.292, 5.894, 17.589], [7.09, 0.751, 21.132], [3.221, 6.101, 19.251], [4.321, 6.009, 22.894], [8.479, 5.964, 19.308], [0.502, 5.956, 19.123], [5.619, 4.251, 22.52], [4.762, 0.74, 18.806], [7.089, 7.751, 21.135], [4.688, 4.202, 18.796], [1.838, 0.749, 21.128], [9.618, 0.751, 20.942], [9.577, 2.501, 22.897], [6.764, 9.501, 22.948], [1.836, 4.253, 21.123], [2.953, 9.499, 21.412], [4.322, 9.502, 22.885], [9.967, 0.766, 18.812], [2.047, 9.535, 17.494], [0.373, 0.749, 22.523], [9.617, 4.253, 20.943], [5.615, 7.75, 22.521], [0.54, 2.504, 19.013], [0.374, 4.25, 22.524], [3.751, 7.968, 17.133], [0.371, 7.748, 22.527], [7.47, 9.351, 15.466], [1.52, 5.996, 22.947], [8.523, 9.54, 19.265], [1.52, 2.503, 22.94], [5.823, 2.486, 19.002], [3.297, 2.56, 19.222], [7.294, 2.543, 17.449], [2.956, 6.001, 21.415], [8.206, 9.501, 21.424], [4.323, 2.502, 22.884], [9.894, 4.2, 18.824], [6.764, 2.5, 22.944], [7.679, 2.977, 12.708], [3.391, 0.753, 17.412], [8.208, 2.5, 21.423], [9.908, 7.747, 18.83], [2.955, 2.502, 21.41], [8.492, 2.506, 19.215], [6.033, 4.197, 17.183], [9.618, 7.748, 20.942], [0.982, 7.665, 17.312], [1.912, 5.916, 17.688], [7.455, 9.625, 17.467], [4.365, 7.749, 20.932], [4.012, 0.691, 14.995], [9.29, 1.353, 13.92], [4.005, 4.307, 14.887], [7.552, 2.588, 15.342], [10.249, 6.041, 13.074], [2.475, 8.519, 13.461], [6.106, 0.783, 17.153], [0.944, 3.531, 14.757], [7.758, 0.722, 15.068], [0.84, 0.757, 17.206], [0.646, 0.044, 15.244], [9.676, 3.993, 14.294], [8.408, 7.698, 17.423], [7.1, 1.13, 12.321]]}, "structure_after_r2SCAN": {"cell_angstrom": [10.5, 10.5, 28.0], "elements": "O O O O Si Si O Si Si Si Si O O Si O O O O Si O O O Si O O O Si Si O Si Si Si Si O O O O Si O O O Si O Si O O O O Si O O O O O O Si Si O Si O O O O O Si O O O O Si O O Hf O O O O O O O O O O O O O O Hf O Hf O Hf O O Hf O O O O O Hf Hf O Hf O O O O O Hf O Hf Hf Hf O Hf O Hf O Hf O O O O O O Hf Hf Hf O Hf O O O Hf Hf Hf O O O O Hf Hf O Sr O Sr O Sr Sr O Li Li O Li O O Li", "tags": "11100110101111110100100100100100010101110111101110000011010011101010010111211112112221122211221212112121222222211222121212121112221211212112111211111111111111", "positions_angstrom": [[1.155, 4.87, 11.069], [7.48, 8.261, 12.99], [2.047, 4.791, 13.545], [1.158, 9.436, 7.129], [10.282, 9.322, 7.935], [4.95, 5.369, 10.682], [3.095, 0.347, 12.87], [3.871, 9.848, 6.443], [2.334, 4.312, 12.047], [7.702, 5.45, 6.395], [3.894, 0.154, 9.334], [5.222, 6.973, 10.913], [0.604, 6.832, 9.417], [8.251, 8.699, 11.618], [3.768, 6.542, 15.505], [9.564, 7.809, 11.354], [6.388, 6.367, 6.196], [0.643, 0.991, 11.904], [8.786, 3.986, 8.788], [4.925, 8.612, 6.273], [10.301, 4.395, 8.964], [4.45, 1.598, 8.765], [5.206, 7.167, 6.956], [0.249, 9.571, 13.746], [5.641, 7.363, 8.521], [8.546, 9.056, 5.355], [4.94, 7.581, 15.89], [4.771, 2.083, 7.252], [7.656, 3.997, 5.66], [0.992, 5.292, 9.494], [1.164, 9.407, 5.517], [3.706, 4.853, 7.852], [9.131, 0.048, 5.758], [4.738, 4.894, 9.138], [3.899, 6.18, 6.916], [8.106, 3.498, 10.15], [9.299, 10.493, 7.388], [7.66, 4.184, 11.567], [6.297, 7.098, 16.636], [3.674, 5.101, 11.617], [9.624, 7.906, 7.475], [10.091, 0.197, 12.855], [5.331, 8.496, 14.583], [8.783, 2.849, 14.042], [4.922, 9.587, 10.059], [0.422, 7.996, 5.109], [2.681, 0.557, 10.291], [6.059, 4.449, 11.404], [5.735, 8.169, 9.928], [3.931, 3.467, 7.02], [6.352, 2.299, 7.119], [4.395, 0.877, 6.208], [0.125, 0.099, 5.052], [2.744, 9.601, 5.259], [8.438, 5.458, 11.993], [2.268, 1.123, 11.766], [9.46, 7.758, 5.839], [1.632, 8.062, 11.466], [7.792, 2.586, 6.466], [8.871, 6.288, 5.619], [6.452, 0.188, 13.647], [8.793, 10.236, 11.88], [7.245, 8.604, 10.358], [8.246, 1.367, 5.476], [6.789, 9.2, 14.135], [8.867, 2.793, 7.677], [2.588, 2.734, 11.833], [2.251, 5.004, 8.55], [7.91, 5.144, 8.0], [0.439, 8.064, 10.456], [3.472, 9.816, 8.031], [0.063, 9.352, 9.518], [2.614, 2.596, 17.409], [1.09, 9.608, 18.948], [2.173, 9.611, 22.879], [3.904, 4.369, 17.251], [1.358, 4.415, 17.046], [6.467, 9.45, 18.74], [6.441, 6.137, 19.083], [7.416, 6.112, 22.882], [3.916, 9.582, 19.244], [2.868, 2.645, 15.417], [2.488, 7.86, 21.062], [10.231, 9.616, 22.829], [10.227, 6.12, 22.836], [9.166, 0.86, 17.178], [9.104, 4.417, 17.258], [6.268, 0.863, 22.45], [5.018, 4.37, 20.869], [8.86, 6.116, 21.36], [2.617, 9.686, 15.518], [5.285, 7.84, 18.864], [5.018, 0.863, 20.864], [7.743, 4.365, 21.066], [7.85, 6.007, 17.632], [7.742, 0.864, 21.066], [3.854, 6.216, 19.092], [4.974, 6.123, 22.827], [9.124, 6.078, 19.245], [1.134, 6.049, 19.015], [6.272, 4.364, 22.454], [5.299, 0.831, 18.733], [7.742, 7.865, 21.068], [5.259, 4.311, 18.747], [2.491, 0.863, 21.062], [10.27, 0.864, 20.876], [10.23, 2.614, 22.831], [7.417, 9.615, 22.882], [2.488, 4.367, 21.056], [3.606, 9.612, 21.346], [4.975, 9.615, 22.819], [10.516, 0.89, 18.735], [2.568, 9.678, 17.472], [1.025, 0.862, 22.457], [10.269, 4.367, 20.877], [6.267, 7.864, 22.454], [1.141, 2.648, 18.93], [1.026, 4.363, 22.458], [4.273, 8.358, 17.148], [1.023, 7.861, 22.46], [7.721, 9.351, 15.436], [2.172, 6.109, 22.88], [9.127, 9.645, 19.19], [2.172, 2.616, 22.873], [6.403, 2.586, 18.944], [3.899, 2.627, 19.178], [7.825, 2.651, 17.429], [3.608, 6.114, 21.349], [8.858, 9.614, 21.358], [4.975, 2.615, 22.818], [10.499, 4.331, 18.734], [7.416, 2.614, 22.878], [7.782, 2.968, 12.695], [3.918, 0.879, 17.312], [8.86, 2.614, 21.356], [10.521, 7.846, 18.749], [3.607, 2.616, 21.344], [9.102, 2.608, 19.151], [6.605, 4.365, 17.188], [10.27, 7.861, 20.876], [1.533, 7.778, 17.253], [2.517, 6.015, 17.522], [7.998, 9.714, 17.43], [5.017, 7.863, 20.866], [4.304, 0.742, 14.867], [9.348, 1.294, 13.848], [4.275, 4.378, 14.703], [7.792, 2.673, 15.315], [10.306, 6.065, 13.102], [2.654, 8.546, 13.45], [6.645, 0.87, 17.101], [1.195, 3.686, 14.886], [7.739, 0.794, 15.094], [1.35, 0.885, 17.151], [0.975, 0.058, 15.261], [9.929, 3.918, 14.163], [8.971, 7.793, 17.348], [7.374, 1.077, 12.293]]}, "run_times": ["melt and quench of 2 cells with the learned potential PET-MAD, 64 runs (158 atoms): 2,682 to 5,552 s each on 4 vCPUs (AMD EPYC, Intel Xeon).", "r²SCAN relaxation, 128 runs (158 atoms): 75 to 1,528 s each on 16 vCPUs (AMD EPYC, Intel Xeon).", "HSE06 single point, 4 runs (158 atoms): 374 to 922 s each on 16 vCPUs (AMD EPYC, Intel Xeon)."]}